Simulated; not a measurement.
{"molecule": "HfI", "what": "The cross section and rate for the ionisation of hafnium monoiodide by electrons, with its polarisability, in the gas", "formula": "HfI", "about": "Each species is calculated as one molecule in vacuum, in its lowest form found. Molecules are chosen to fill series, and some have never been made.", "series": ["The ions of MI, in the gas", "The ions of HfX, in the gas", "The ions of HfClₙI, in the gas", "The ions of HfIₙ, in the gas", "The ions of HfI(NMe2)ₙ, in the gas"], "method": {"structure": "The lowest form found of the neutral, a doublet, from starts that the learned potential OrbMol-v2 proposed. It was relaxed in ωB97X-D3(BJ), in PySCF.", "cross_section": "The binary-encounter-Bethe (BEB) model of Kim and Rudd (Phys. Rev. A 50, 3954), a formula with no fitted constant, on the binding and kinetic energies of Hartree–Fock orbitals from PySCF 2.15.1. Those are in def2-TZVP. The level with the largest share (80%) of the orbital that ωB97X-D3(BJ)'s ion lacks is moved to ωB97M-V's vertical ionisation energy, as is any that lies above that, and the others keep Hartree–Fock's energies, which are often too deep. The rates depend strongly on those levels, so they're rougher than the peak. It's the total over all the ions that a collision gives, but leaves out excitation followed by autoionisation. Orbitals of like energies are listed together. Atoms beyond Ne have that basis uncontracted, and SBKJC core potentials, after Huo and Kim (Chem. Phys. Lett. 319, 576). Ionisation from those cores is left out.", "on_G₀W₀'s_levels": "The same sum, on ωB97X-D3(BJ)'s orbitals in that basis, with their binding energies from PySCF's G₀W₀ (density-fitted, by analytic continuation), and with no level moved. Each estimates a band of the photoelectron spectrum, without spin–orbit coupling, though beyond about 20 eV a real band often breaks up into satellites. Levels that DFT puts deeper than 40 eV only keep DFT's energies, and are marked so. A level's make-up is Löwdin's, in the free atoms' orbitals. Each spin has levels of its own, which only roughly stand for the ion's multiplets.", "dipole_and_polarisability": "ωB97M-V without its VV10 term, in PySCF, with all electrons in x2c-TZVPPall and diffuse functions. The polarisability is the electronic part alone, from the dipole in small static fields."}, "checks_against_measurements": ["On 1 measured peak cross section of a transition metal's compound, BEB on Hartree–Fock's levels is off by 0.30 Å² (2.0%), but that is too few to judge. BEB on G₀W₀'s levels is off by 9.7%.", "The rates, and the cross sections away from the peak, aren't checked.", "On 23 measured first photoelectron bands of transition metals' compounds (mostly closed shells), G₀W₀ is off by a mean of 0.25 eV (2.6%) and at most 0.7 eV, which passes the limit of 5% that was set beforehand. Their deeper levels aren't checked.", "On 16 measured polarisabilities (of hydrides, halides, three metallocenes and OsO4), ωB97M-V is off by a mean of 0.31 Å³ (3.6%), which passes the limit of 6% that was set beforehand, as do its trends. It had no case like this one, so this counts as unchecked."], "doubts": ["Some of these results are doubtful; see the notes after them."], "vertical_ionisation_energy_eV": {"ωB97M-V": 6.91, "PBE0-D3(BJ)": 6.77, "r²SCAN-D4": 6.68, "B2GP-PLYP-D3(BJ)": 6.79, "CCSD(T)": 6.91}, "Hartree–Fock_orbitals_[binding_eV,kinetic_eV,electrons]": [[6.6, 9.5, 1, "moved to the ionisation energy"], [8.0, 18.3, 1], [8.7, 34.9, 1, "moved to the ionisation energy"], [10.5, 12.7, 4], [11.8, 15.5, 2], [24.0, 11.0, 2], [44.3, 44.4, 2], [45.6, 43.6, 2], [46.4, 43.0, 2], [82.2, 33.1, 2]], "BEB_cross_section_Å²": {"8 eV": 0.505, "10 eV": 1.69, "12 eV": 3.27, "15 eV": 5.75, "20 eV": 8.5, "30 eV": 11.0, "50 eV": 11.9, "70 eV": 11.4, "100 eV": 10.2, "200 eV": 7.36, "500 eV": 4.03, "1000 eV": 2.38}, "its_peak": {"eV": 48, "Å²": 11.9}, "BEB_rate_coefficient_for_Maxwellian_electrons_m³_per_s": {"kT = 2 eV": {"value": 1.9e-15, "with_the_methods'_highest_and_lowest_ionisation_energies": [1.9e-15, 2.2e-15]}, "kT = 3 eV": {"value": 9.3e-15, "with_the_methods'_highest_and_lowest_ionisation_energies": [9.3e-15, 1e-14]}, "kT = 5 eV": {"value": 3.8e-14, "with_the_methods'_highest_and_lowest_ionisation_energies": [3.8e-14, 4e-14]}, "kT = 10 eV": {"value": 1.3e-13, "with_the_methods'_highest_and_lowest_ionisation_energies": [1.3e-13, 1.4e-13]}}, "on_G₀W₀'s_levels": {"G₀W₀_levels_[binding_eV,kinetic_eV,electrons,make-up]": [[6.8, 34.2, 1, "95% Hf 5d"], [6.9, 12.2, 1, "80% Hf 6s"], [7.5, 15.8, 1, "72% Hf 6s, 21% Hf 5d"], [10.2, 13.1, 4, "90% I 5p"], [11.4, 15.8, 2, "79% I 5p"], [20.8, 11.1, 2, "90% I 5s"], [41.1, 44.0, 2, "100% Hf 5p", "DFT's"], [42.0, 43.5, 4, "100% Hf 5p", "DFT's"], [74.1, 33.7, 2, "100% Hf 5s", "DFT's"]], "BEB_cross_section_Å²": {"8 eV": 0.591, "10 eV": 1.82, "12 eV": 3.63, "15 eV": 6.21, "20 eV": 9.03, "30 eV": 11.7, "50 eV": 12.6, "70 eV": 12.0, "100 eV": 10.8, "200 eV": 7.76, "500 eV": 4.25, "1000 eV": 2.5}, "its_peak": {"eV": 48, "Å²": 12.6}, "BEB_rate_coefficient_for_Maxwellian_electrons_m³_per_s": {"kT = 2 eV": 2.1e-15, "kT = 3 eV": 1e-14, "kT = 5 eV": 4.1e-14, "kT = 10 eV": 1.4e-13}, "agreement": "Its first level, at 6.84 eV, is 1% above ωB97M-V's vertical ionisation energy without its spin–orbit shift. Its peak is 6% above that on Hartree–Fock's levels, and its rate at kT = 3 eV is 9% above theirs."}, "in_ωB97M-V": {"dipole_moment_D": 1.82, "mean_polarisability_Å³": 17.0}, "atoms_in_ωB97X-D3(BJ)_Å": "Hf 0.000 0.000 0.000; I -1.645 -2.045 -0.319", "notes_on_the_results": {"doubts": ["The spin–orbit shift, which is only rough for a transition metal's ions, is 0.11 eV for the vertical ionisation energy.", "In the reference determinant of B2GP-PLYP-D3(BJ), HfI is a mixture of spins (⟨S²⟩ is 1.01, against 0.75 for a pure doublet), which makes B2GP-PLYP-D3(BJ) less sure.", "In ωB97M-V, HfI⁺ at the neutral's structure is a mixture of spins (⟨S²⟩ is 0.48, against 0.00 for a pure singlet), and no energy is corrected for that."]}, "run_times": ["ωB97X-D3(BJ) relaxations of a neutral species, with its vibrations, and its single points in four functionals and with spin–orbit coupling, and its ions at that structure, its Hartree–Fock orbitals and its dipole in small fields, in PySCF (2 atoms): 536 s on 4 vCPUs (AMD EPYC).", "ωB97X-D3(BJ) single points of a neutral and its cation, with the neutral's Hartree–Fock orbitals and G0W0 levels, in PySCF (2 atoms): 19 s on 4 vCPUs (AMD EPYC)."]}